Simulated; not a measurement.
{"formula": "Rb2CoMnS4", "space_group": "Fddd", "property": "band gap", "method": {"name": "HSE06, without phonons or spin–orbit coupling", "program": "dft", "known_error": "In our tests on 44 magnetic insulators of 3d metals, HSE06 missed the measured gap, mostly an edge of absorption, by 0.7 eV on average, and was usually too wide."}, "notes": ["The least direct gap is taken within one spin.", "HSE06's band edges were sought on its k-mesh, at points where the ground state's bands lie at or near their edges, and where its own levels pointed to a narrower gap. So a place that symmetry doesn't fix is usually taken from those bands, and is only rough.", "HSE06 can open a false gap in a magnetic chalcogenide, pnictide or intermetallic compound of V, Cr, Fe, Co or Ni that is really a metal, or make a real gap far too wide: in one of our tests three times the measured one.", "Coordinates of k are in the reciprocal axes of the conventional cell.", "The remaining notes are on the crystal's structure and ground state.", "r²SCAN+rVV10 can give a metal moments that are too large, or that the real one lacks, and can choose the wrong order."], "caution": "The crystal's structure or ground state is in some doubt; see the notes after the results.", "values": {"band_gap_eV": 0.71, "gap_type": "indirect", "valence_top_at": "near k = (0.5, 0, 0)", "conduction_bottom_at": "zone-boundary point k = (0, 1, 1)", "least_direct_gap_eV": 0.87, "least_direct_gap_at": "near k = (0.47, 0.24, 0)"}, "structure": {"origin_choice": 2, "cell": {"a": 5.341, "b": 13.243, "c": 23.13}, "sites": [["Rb", "16g", 0.125, 0.125, 0.4467], ["Co", "8a", 0.125, 0.125, 0.125], ["Mn", "8b", 0.125, 0.125, 0.625], ["S", "32h", 0.1275, 0.28, 0.9286]], "relaxed_in": "r²SCAN+rVV10", "starting_structure": "a calculated one from the Alexandria database"}, "ground_state": {"method": "r²SCAN+rVV10", "program": "dft", "energy_above_hull_meV_per_atom": 12, "band_gap_eV": 0.0, "magnetic_order": "ferrimagnetic", "kind_of_order_is_decided_in_this_method": false}, "notes_on_the_results": {"notes": ["Both edges belong to the spin of the negative moments.", "The structure was relaxed as a metal's, since r²SCAN+rVV10 leaves it no gap.", "The remaining notes are on the crystal's structure and ground state.", "The ground state's bands, in r²SCAN+rVV10, touch or overlap only slightly, and that functional can close a real gap."]}, "run_times": {"this_property": ["HSE06 single point with band energies, 4 runs (16 atoms, 40 k-points, spin-polarised): from 46 s (bands at 17 k-points) to 1.7 min (bands at 16 k-points) on 32 vCPUs, summing to 4.4 min.", "PBEsol+U single point, 4 runs (16 atoms, 9 k-points, spin-polarised): 11 to 16 s each on 4 vCPUs (Intel Xeon), summing to 55 s.", "PBEsol+U search for the lowest filling of the orbitals (16 atoms, 9 k-points, spin-polarised, light settings): 46 s on 4 vCPUs (Intel Xeon).", "Together these used 2.5 vCPU-hours."]}}